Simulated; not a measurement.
{"formula": "KSrAsO4·8H2O", "space_group": "I4_1md", "property": "large polarons", "method": {"name": "r²SCAN, by Fröhlich's model and Feynman's solution of it, from the band masses, the Born charges and the vibrations at Γ", "program": "dft", "known_error": "In our tests on six simple semiconductors and halides, the electrons' coupling lay within 20% of the value that follows from measurements in five (listed by Devreese, arXiv:cond-mat/0004497) and was half of it in CuCl (whose measured phonon we took from memory), and holes, edges of d or f bands and compounds of Pb, Bi or Po weren't tested."}, "notes": ["Spin–orbit coupling is left out. Where an edge is made of the levels of As, other than s levels, it can change that carrier's mass severalfold, and the other values change with the mass.", "Masses are in electron masses, at the polar phonons' energy from each band edge, and α is the Fröhlich coupling. The model leaves out short-range forces, which can trap a carrier whatever its α.", "The remaining notes are on the crystal's structure and ground state.", "The gap in r²SCAN is typically 20 to 30% too narrow, by our tests."], "structure": {"cell": {"a": 7.108, "c": 23.53}, "sites": [["K", "4a", 0, 0, -0.0002], ["Sr", "4a", 0, 0, 0.1596], ["H", "16c", 0.1095, 0.3543, 0.074], ["H", "16c", 0.1099, 0.1412, 0.3465], ["H", "16c", 0.1696, 0.2289, 0.6759], ["H", "16c", 0.1743, 0.2929, 0.7385], ["As", "4a", 0, 0, 0.5828], ["O", "8b", 0, 0.1981, 0.623], ["O", "8b", 0, 0.219, 0.3375], ["O", "8b", 0, 0.2831, 0.0872], ["O", "8b", 0, 0.3013, 0.7929], ["O", "16c", 0.2313, 0.2576, 0.4559]], "relaxed_in": "r²SCAN", "starting_structure": "a calculated one from the Materials Project"}, "values": {"electron_frohlich_coupling": 3.18, "electron_polaron_binding_meV": 171, "electron_polaron_mass_m_e": 1.1, "hole_frohlich_coupling": 13.9, "hole_polaron_binding_meV": null, "hole_polaron_mass_m_e": null, "mean_longitudinal_polar_phonon_meV": 52}, "ground_state": {"method": "r²SCAN", "program": "dft", "energy_above_hull_meV_per_atom": 0, "magnetic_order": "none"}, "notes_on_the_results": {"notes": ["ε∞ is 2.31 and ε₀ is 5.02, and 1/ε∞ − 1/ε₀, as a mean over directions, is 0.234. The longitudinal polar modes that screen most lie between 15 and 205 meV. One mean stands for them only roughly.", "Electrons, at Γ: the conductivity mass is 0.55, and α uses ⟨√m⟩² = 0.54. Summed over the polar modes, α is 3.18, and with a mean phonon of 52 meV the length √(ħ/2mω) is 11.7 Å. The polaron is bound by 171 meV, and its mass is 1.1.", "Holes, at Γ: the conductivity mass is 12, and α uses ⟨√m⟩² = 10. Summed over the polar modes, α is 13.86, and with a mean phonon of 51 meV the length √(ħ/2mω) is 2.7 Å. The polaron is bound by 1190 meV, and its mass is 10000. With the band's anisotropy, the coupling adds to the polaron's mass, to first order, as α = 18.39 would in a round band. By direction and band, the masses run from about 2.8 to 23 or more, so one mass stands for them only roughly. The polaron's binding and mass count as no value, since so strongly coupled a carrier may well trap itself and hop, which a large polaron's model doesn't describe. Many carriers would lie further from the edge than the band was followed, so the conductivity mass and the polaron's mass are rough.", "Each band within 0.12 eV of an edge is calculated out to 0.4 Å⁻¹ from it, and interpolated smoothly between the calculated directions. The conductivity mass is from the carriers' mean squared speed in those bands, by Boltzmann's weights. Their kT is set to two fifths of the phonons' energy, so that a parabolic band's current would be carried at that energy.", "For the coupling and the range of masses, a band is taken as a parabola in each direction, which understates α and the polaron's mass where it flattens further out. Where it doesn't reach the phonons' energy, the parabola is fitted where it comes nearest to that, and is rough. In the coupling, a split-off band counts by its Boltzmann factor at 300 K, or is left out if it's over 0.04 eV away and flat in some direction. A polaron's mass is the conductivity mass times the factor that Feynman's whole solution gives for the ellipsoid that best fits its band."]}, "run_times": {"this_property": ["r²SCAN DFPT Γ-point phonons, permittivity and Born charges with their ground state (62 atoms, 25 k-points, further k-points of its own for the field's response): 3.0 min on 16 vCPUs (Intel Xeon).", "r²SCAN single point with band energies (62 atoms, 25 k-points, bands at 49 k-points): 47 s on 16 vCPUs (Intel Xeon).", "Together these used 60 vCPU-minutes."]}}